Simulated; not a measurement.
{"material": "amorphous Nb₀.₉Hf₀.₁O₂.₄₅ on monolayer WS₂", "family": "amorphous insulators on monolayer channels", "design": {"channel": "WS2", "host": "Nb", "guest": "Hf", "share": 0.1, "nitrogen": 0}, "what": "band alignment of amorphous Nb₀.₉Hf₀.₁O₂.₄₅ and monolayer WS₂, as the mean of 15 stacks", "method": "A stack is periodic, with one perfect trigonal prismatic sheet of 12 formula units between the two faces of a film of the insulator. The film was melted and quenched alone by the learned potential PET-MAD, with every mass set to 25 u, and four hydrogens on each face, which extra anions balance (two H₂O in an oxide). Restraints kept it within 21 Å, the anions apart, and each hydrogen on an anion near its face. That potential, with D3's dispersion, laid the sheet on the film and set the stack's height. Then r²SCAN+rVV10 relaxed its atoms for up to about eight steps at Γ, and r²SCAN at one other k-point lined up the sheet and the film's middle by the potentials at their atoms. The insulator's edges are medians over 6 cells of the glass alone, which PET-MAD quenched and r²SCAN relaxed. They are from PBE0 with 1/ε∞ of exact exchange, in one snapshot of PET-MAD's zero-point and 300 K vibrations. The sheet is cut from the 2H crystal, as r²SCAN+rVV10 relaxes that. Its edges are the free sheet's in HSE06, each moved as spin–orbit coupling moves r²SCAN's. The code is our DFT code, but for the crystal, the spin–orbit shifts and the glass's ε∞, which are VASP's. VASP is version 6.6.1, in our patched build r9 for the channel, and our patched build r10 for the permittivity. Stacks and cells of the glass are tested by their structures, with limits of our own, and those that fail are left out of the means. A stack fails if its film flew apart in the melt, if its film is polarised, if it holds a molecule of N₂, or if it partly crystallised. A cell of the glass fails for either of the last two reasons, and also counts as partly crystallised if neighbouring cations' bond-order vectors q₆ overlap by over 0.5 on average. One with a bond between two anions is also run in r²SCAN on 2×2×2 k-points, and fails unless it has a gap of at least 0.5 eV there. Any that fail several tests are counted under only one. The method's own check against measurements was made without these tests. A film counts as polarised if its ions' formal charges, such as −2 for O, add up to a dipole of over 15 e Å, or if its potential varies by over 1 eV with depth. That potential is r²SCAN's at the atoms, less the bulk glass's, averaged over each of six layers 3 Å deep, and without the part that the two surfaces share in the median of this design's films. In 3 of the 6 cells of the glass that count, the conduction edge passes over a different number of empty levels in the snapshot than at rest, so its shift with the vibrations is partly a change of level. PET-MAD gives forces in two ways, as the gradient of its energy and by a quicker direct prediction, which needn't agree with it. The glass alone was quenched with the gradient. The stacks, and the glasses in the method's own check against measurements, were quenched with the direct forces. The optical permittivity is from r²SCAN in VASP.", "check_against_measurements": {"summary": "This method failed its check, against 20 barriers for holes by photoemission on MoS₂ and WS₂ of one or more layers. A change of insulator was 1.31 eV off (root mean square), where 0.5 was allowed and predicting no change gives 1.28. The values were 1.0 eV off, and the worst, one each of TiO₂ and ZnO, 2.5 eV. Three changes of channel on silica were 0.95 eV off, against 0.57. Six conduction edges by internal photoemission were from 0.4 eV too low to 1.4 eV too high. These figures are from before hydrogen was tethered to the anions in the melt. The channel's gap, which the barrier for electrons subtracts, is unchecked, as are the density, the permittivity and the bonds.", "properties": {}}, "caveats": ["A stack has a gap if r²SCAN gives it over 0.3 eV at its one k-point. The others are averaged in, and the mean is unsound if they are the majority.", "By our own rule, a cell is partly crystallised if its cations' strongest Bragg peak is over half a perfect crystal's. Glassy ones have 0.15 to 0.4 of it, and some lie between.", "The hybrid's gaps of these glasses can miss those of real films by about 2 eV either way. Silica's is 9.9 eV against a measured 8.9 (Afanas'ev and Stesmans, 2000).", "The quick quench leaves defects in some films, such as molecules of water, or silicon with under four anions."], "caution": "Some of these results are doubtful; see the notes after them.", "percent_of_stacks_with_a_gap": 100.0, "channel_gap_ev": 2.09, "values": {"electron_barrier_ev": -0.112, "hole_barrier_ev": 2.975, "insulator_gap_ev": 4.953, "density_g_cm3": 4.241, "optical_permittivity": 4.22}, "standard_errors_of_sampling": {"electron_barrier_ev": 0.104, "hole_barrier_ev": 0.103, "insulator_gap_ev": 0.052, "density_g_cm3": 0.08, "optical_permittivity": 0.063}, "standard_deviation_between_stacks_ev": 0.317, "with_the_glass_edges_from": {"r2scan": {"electron_barrier_ev": -0.749, "hole_barrier_ev": 2.113}, "hse06": {"electron_barrier_ev": -0.433, "hole_barrier_ev": 2.805}, "dielectric_dependent_pbe0_at_rest": {"electron_barrier_ev": -0.125, "hole_barrier_ev": 3.116}}, "tests_of_the_structures": {"stacks": {"calculated": 16, "passed": 15, "polarised": 1}, "cells_of_the_glass": {"calculated": 6, "passed": 6}}, "estimate_for_four_sheets": {"how": "No such stack was calculated. Four free sheets' edges are placed by the potentials at their outermost sheet's atoms, in the monolayer's line-up. They are from a 6×6 k-mesh, which can widen the gap by about 0.1 eV.", "electron_barrier_ev": -0.077, "hole_barrier_ev": 3.356, "channel_gap_ev": 1.674}, "definitions": "The barrier for holes is the channel's valence edge less the insulator's, and that for electrons is the insulator's conduction edge less the channel's. By our own rule, the glass's valence edge passes over one filled level for every 20 anions, which in oxides usually puts it 0.2 to 0.7 eV under the highest, and with nitrogen can put it further. Its conduction edge passes over up to as many empty levels that are spread over fewer than ten atoms.", "notes_on_the_results": {"caveats": ["The barriers rest on the dipoles of the film's faces, which the potential and the assumed amount of hydrogen set, and the standard errors leave that out. The potential feels no long-range field, and nothing keeps a film unpolarised. So a stack's barriers are for the film's middle, between faces whose own can differ by up to 1 eV in the stacks that count. An insulator that is grown on a sheet may meet it quite differently, and its screening of the sheet's gap isn't included."]}, "run_times": ["r²SCAN and HSE06 on the channel in our DFT code, 2 runs (3 to 12 atoms): 22 to 28 s each on 16 vCPUs (AMD EPYC, Intel Xeon).", "melt and quench of the film with PET-MAD, 16 runs (119 atoms): 1,902 to 2,332 s each on 4 vCPUs (AMD EPYC).", "relaxation of the sheet on the film with PET-MAD and D3, 16 runs (155 atoms): 352 to 698 s each on 4 vCPUs (AMD EPYC).", "r²SCAN+rVV10 relaxation of the stack in our DFT code, 16 runs (155 atoms): 66 to 136 s each on 16 vCPUs (AMD EPYC).", "melt, quench and vibrations of the glass with PET-MAD, on its energy's gradient, 6 runs (100 atoms): 2,597 to 3,628 s each on 4 vCPUs (AMD EPYC, Intel Xeon).", "r²SCAN relaxation of the glass in our DFT code, 6 runs (100 atoms): 145 to 1,783 s each on 16 vCPUs (AMD EPYC, Intel Xeon).", "levels of the glass in our DFT code, once with HSE06 and twice with dielectric-dependent PBE0, 6 runs (100 atoms): 257 to 800 s each on 16 vCPUs (AMD EPYC, Intel Xeon)."]}